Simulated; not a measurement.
{"formula": "Sr3CaZn4", "space_group": "P4/mmm", "property": "optical response and colour of a metal", "method": {"name": "r²SCAN", "program": "dft", "known_error": "In our tests on 21 metals, its reflectance near 633 nm missed the measured one by 4 percentage points in the median, but by 19 to 28 in copper, TiN and AuAl₂, and in an earlier test by 38 in VN."}, "notes": ["The spectrum is that of independent particles, without local fields or spin–orbit coupling. The free electrons' damping isn't calculated, but taken as 0.1 eV. The transitions between bands are smeared by 0.1 eV, and their lifetimes, which would smooth peaks and dips, are left out.", "A reflectance is a flat surface's at normal incidence, and the colour is that of its mirror reflection in daylight. They and ε are means over polarisations. The film is free-standing and has that mean ε, and the sunlight is AM1.5G. The sphere is far smaller than the wavelength, and a value for a range is a mean over photon energy.", "The lowest plasmon is taken as the first energy at which ε₁ rises through zero with an ε₂ under 2, or under 5 if that zero is sharp. The strongest peak of energy loss can lie far higher. Over 8 eV ε₁ often grazes zero, so the plasmon can be many eV wide, and another zero could have counted. Its energy hasn't been tested against measurement."], "structure": {"cell": {"a": 3.845, "c": 15.183}, "sites": [["Sr", "1a", 0, 0, 0], ["Sr", "2g", 0, 0, 0.2573], ["Ca", "1b", 0, 0, 0.5], ["Zn", "2h", 0.5, 0.5, 0.1283], ["Zn", "2h", 0.5, 0.5, 0.393]], "relaxed_in": "r²SCAN", "starting_structure": "a calculated one from the Alexandria database"}, "values": {"unscreened_plasma_energy_of_free_electrons_eV": 4.88, "least_unscreened_plasma_energy_over_polarisations_eV": 4.49, "polarisation_of_plasmon_and_onset": "across c", "lowest_plasmon_eV": 9.45, "interband_onset_eV": null, "reflectance_percent": {"450 nm": 60, "550 nm": 61, "633 nm": 59, "650 nm": 58}, "permittivity_at_633_nm": {"ε1": -6.4, "ε2": 11}, "interband_ε2": {"0.5 eV": 69, "0.75 eV": 39, "1 eV": 15, "1.25 eV": 8.8, "1.5 eV": 7.4, "2 eV": 11, "3 eV": 4.0, "5 eV": 4.3}, "plasmonic_quality_−ε1/ε2_at_633_nm": 0.56, "colour_CIELAB": {"L*": 82, "a*": -2, "b*": 1, "C*": 2}, "sunlight_absorbed_by_an_opaque_piece_percent": 31, "daylight_through_a_10_nm_film_percent": 39, "width_of_hyperbolic_range_eV": 0.0, "absorption_of_a_small_sphere_in_water_um2_per_um3": {"400 to 700 nm": 37, "700 to 1350 nm": 7.4}, "mean_interband_ε2_from_800_to_2500_nm": 24}, "ground_state": {"method": "r²SCAN", "program": "dft", "energy_above_hull_meV_per_atom": 45, "magnetic_order": "none"}, "notes_on_the_results": {"notes": ["The free electrons' plasma energy is 4.88 eV (5.1 across c and 4.5 along c). The plasmon is given for light polarised across c, where the crystal conducts best. With the transitions between bands, the lowest plasmon lies at 9.45 eV, where that polarisation's ε₁ rises through zero and ε₂, with the free electrons' part, is 0.53.", "Up to 8 eV, the mean ε₂ of the transitions between bands has local peaks of 11 at 1.9 eV, 4.8 at 4.8 eV and 1.8 at 7.4 eV. For light polarised across c, the ε₂ of the transitions between bands is already over 1 at 0.3 eV, the lowest energy that is looked at, so no onset is given. A clear window, in which it stays under 1 just above the plasmon, is looked for only where the plasmon lies under 5 eV.", "Between 0.5 and 5 eV, a small sphere of it in water absorbs with its most prominent peak at 3.15 eV, where its cross-section for each volume is 88 μm² per μm³ and ε is −2.8 + 3.5i for the polarisation that absorbs most. By 5 eV that cross-section has risen further, to 118. The sphere's plasmon needs ε₁ near −3.5 and a small ε₂."]}, "run_times": {"this_property": ["r²SCAN single point with independent-particle optics (8 atoms, 256 k-points, 128-point k-mesh for the optics, 131 bands, k·p interpolation between the k-points): 91 s on 4 vCPUs (AMD EPYC)."]}}